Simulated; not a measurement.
{"material": "amorphous In₅₄Ge₂₅Sn₁₅Zn₆ oxide", "family": "amorphous oxide semiconductors", "design": {"base": "In", "second": "Zn", "second_percent": 6, "third": "Sn", "third_percent": 15, "fourth": "Ge", "fourth_percent": 25}, "nominal_atomic_percent": {"Ge": 9.36, "In": 20.22, "O": 62.55, "Sn": 5.62, "Zn": 2.25}, "method": "One cell of this glass, which learned potentials quenched from the melt and DFT then relaxed. One cell's values scatter about the glass's. Springs kept the hot anions from pairing. So fast a quench leaves more disorder than a real glass has, and the composition may really crystallise or unmix. VASP then calculated the cells in r²SCAN+rVV10 at one k-point, without spin. A cell counts as relaxed if no force is over 0.15 eV/Å. A learned potential proposes how the ions follow a strain or a field, and directions in which it slides are pinned. That can leave one cell's modulus a fifth too high. The moduli are Voigt's averages, an upper bound. Neighbours are counted within 1.32 times the cation's usual distance to its three nearest anions, and their means are over the cations. The mean bond length averages each kind of bond's median. The formation energy is from the elements' crystals and molecules, whose runs had their own cutoff and k-meshes, with no correction. The electrons' responses are plain r²SCAN's. ε∞ is from our DFT code, by perturbation theory on a 3×3×3 mesh, with the cells as VASP had relaxed them. The ions' part of κ is VASP's, with Born charges from a finite field at one k-point. The spectrum is VASP's, of independent electrons on a 3×3×3 mesh, with the empty bands raised by HSE06's shift. Tauc's line is fitted where α is 30,000 to 200,000 per cm, and no gap is given where it ends well below the cells' lowest transitions. The index is at 633 nm, from our DFT code's ε∞, with that spectrum's dispersion.", "check_against_measurements": {"summary": "Against measurements on dense films and bulk glasses of oxides and oxynitrides, this method's mean error, and its root-mean-square error in a change, were: density 1% low and 5% (45 cases); Young's modulus 18% low and 21% (29 cases); index 1% high and 3% (34 cases); dielectric constant κ 3% low and 37% (76 cases); Tauc gap 13% low and 23% (31 cases, and 1 with no value). Over amorphous materials of all sorts, they were 1% high and 2% for 50 bond lengths, and 1% high and 13% for 53 coordination numbers. No formation energy or thermal conductivity was compared. Those cases had ε∞ from VASP's finite field at one k-point, so the index and κ with our DFT code's ε∞ haven't been compared with measurements.", "properties": {"density": {"bar": "met", "least_change_taken_as_resolved": "12%"}, "Young's modulus": {"bar": "missed, with an error in a change of 21% (23% among films), against a bar of 11% and 64% for predicting no change", "least_change_taken_as_resolved": "26%"}, "refractive index": {"bar": "missed, with an error in a change of 4.1% among films, against a bar of 3.5% and 19% for predicting no change", "least_change_taken_as_resolved": "7%"}, "dielectric constant κ": {"bar": "missed, with an error in a change of 37% (45% among films), against a bar of 15% and 90% for predicting no change", "least_change_taken_as_resolved": "57%"}, "mean bond length": {"bar": "missed, with an error in a change of 2.7% among films, against a bar of 2% and 22% for predicting no change", "least_change_taken_as_resolved": "4%"}, "mean coordination number": {"bar": "missed, with an error in a change of 13% (15% among films), against a bar of 10% and 69% for predicting no change", "least_change_taken_as_resolved": "17%"}}}, "atoms_in_the_cell": {"Ge": 9, "In": 20, "O": 62, "Sn": 6, "Zn": 2}, "density_g_per_cm3": 6.191, "youngs_modulus_gpa": 99.393, "mean_coordination": 5.27, "mean_bond_length_angstrom": 2.05, "formation_energy_ev_per_atom": -1.775, "static_dielectric_constant": 13.592, "refractive_index": 2.065, "bulk_modulus_gpa": 98.714, "shear_modulus_gpa": 37.304, "electronic_dielectric_constant": 4.07, "hse06_gap_between_levels_at_gamma_ev": 2.484, "failures": [], "structure_from_the_learned_potential": {"cubic_cell_side_angstrom": 10.887, "positions_angstrom": {"Ge": [[8.695, 6.119, 7.511], [3.893, 6.587, 10.412], [0.529, 8.887, 8.143], [9.363, 8.652, 10.873], [1.073, 2.44, 8.252], [4.272, 7.168, 5.776], [7.927, 0.43, 8.449], [3.616, 4.462, 7.598], [7.472, 2.752, 1.547]], "In": [[10.88, 9.358, 2.92], [6.825, 7.899, 3.861], [0.687, 0.494, 5.877], [3.66, 2.136, 4.592], [6.037, 10.857, 3.07], [5.317, 0.955, 10.556], [8.711, 9.755, 6.017], [6.494, 4.444, 9.635], [6.538, 4.621, 4.374], [2.916, 5.317, 3.945], [8.932, 3.012, 6.474], [2.568, 10.76, 9.996], [3.942, 3.68, 1.33], [10.151, 5.905, 4.496], [1.212, 5.996, 8.855], [6.621, 8.066, 8.258], [8.454, 5.904, 1.787], [10.133, 0.97, 0.35], [5.631, 2.161, 7.095], [2.441, 0.888, 1.897]], "O": [[5.038, 9.013, 3.205], [7.171, 9.918, 7.654], [2.121, 1.059, 8.143], [7.025, 6.003, 8.157], [1.068, 4.746, 4.633], [9.203, 5.11, 6.185], [7.356, 4.195, 2.491], [3.813, 3.142, 6.38], [7.535, 1.411, 2.679], [2.132, 6.964, 10.536], [4.308, 7.454, 1.178], [8.984, 0.032, 9.741], [2.644, 5.399, 1.891], [9.942, 5.791, 8.708], [3.065, 7.469, 4.472], [1.384, 7.818, 2.243], [3.508, 1.877, 0.164], [2.175, 9.868, 5.921], [1.956, 10.149, 3.173], [9.59, 9.851, 1.291], [6.056, 2.804, 0.51], [9.913, 7.218, 0.938], [6.569, 1.471, 8.892], [10.63, 8.51, 9.65], [1.902, 4.03, 8.144], [0.847, 7.38, 7.254], [0.459, 4.898, 10.622], [0.003, 2.478, 9.641], [3.479, 5.649, 6.184], [4.573, 4.07, 3.597], [1.092, 0.163, 0.412], [10.621, 7.931, 4.52], [4.997, 3.695, 8.446], [10.067, 10.645, 4.533], [4.802, 5.121, 10.879], [2.194, 9.285, 8.562], [10.512, 10.022, 7.189], [8.075, 5.118, 10.802], [8.426, 0.988, 6.842], [7.138, 7.563, 1.849], [8.883, 2.668, 0.502], [7.729, 8.384, 10.228], [0.021, 2.278, 6.882], [6.881, 3.199, 5.789], [8.112, 6.195, 3.916], [2.288, 2.909, 2.476], [5.159, 7.775, 9.768], [9.61, 2.957, 4.442], [6.33, 10.461, 0.893], [5.741, 6.56, 5.044], [10.471, 5.086, 2.466], [1.618, 1.829, 4.656], [4.72, 8.435, 6.88], [10.713, 1.581, 2.34], [3.594, 10.073, 0.881], [7.391, 9.781, 4.386], [8.3, 3.581, 8.514], [4.436, 10.656, 8.982], [8.444, 7.759, 6.907], [3.451, 5.96, 8.667], [4.66, 0.627, 6.028], [4.423, 1.221, 2.944]], "Sn": [[0.896, 6.177, 1.21], [0.502, 3.13, 3.472], [9.606, 4.088, 9.959], [5.985, 8.534, 0.589], [3.639, 10.224, 7.207], [3.199, 8.738, 2.363]], "Zn": [[9.213, 1.222, 3.603], [1.395, 8.151, 5.439]]}}, "structure_relaxed_by_dft": {"cubic_cell_side_angstrom": 10.868, "positions_angstrom": {"Ge": [[8.674, 6.107, 7.49], [3.881, 6.58, 10.402], [0.534, 8.865, 8.122], [9.337, 8.659, 10.836], [1.08, 2.421, 8.237], [4.262, 7.155, 5.763], [7.923, 0.417, 8.442], [3.614, 4.45, 7.588], [7.454, 2.752, 1.557]], "In": [[10.857, 9.344, 2.901], [6.814, 7.898, 3.86], [0.695, 0.491, 5.849], [3.663, 2.144, 4.581], [6.011, 10.848, 3.089], [5.303, 0.964, 10.547], [8.706, 9.732, 6.003], [6.484, 4.439, 9.619], [6.543, 4.622, 4.376], [2.908, 5.303, 3.933], [8.919, 2.998, 6.46], [2.579, 10.708, 9.987], [3.943, 3.679, 1.334], [10.134, 5.902, 4.492], [1.216, 5.985, 8.832], [6.593, 8.053, 8.244], [8.43, 5.916, 1.779], [10.124, 0.966, 0.348], [5.63, 2.141, 7.092], [2.412, 0.897, 1.9]], "O": [[5.017, 9.006, 3.25], [7.151, 9.899, 7.639], [2.124, 1.033, 8.125], [7.001, 5.993, 8.139], [1.062, 4.747, 4.645], [9.153, 5.093, 6.152], [7.34, 4.207, 2.488], [3.802, 3.12, 6.379], [7.508, 1.418, 2.699], [2.119, 6.963, 10.517], [4.306, 7.433, 1.198], [8.991, 10.859, 9.726], [2.64, 5.4, 1.88], [9.937, 5.756, 8.672], [3.059, 7.457, 4.449], [1.377, 7.814, 2.238], [3.483, 1.878, 0.163], [2.181, 9.85, 5.899], [1.949, 10.14, 3.17], [9.56, 9.852, 1.289], [6.034, 2.805, 0.52], [9.891, 7.224, 0.941], [6.574, 1.469, 8.897], [10.615, 8.468, 9.627], [1.901, 4.015, 8.135], [0.842, 7.354, 7.224], [0.464, 4.881, 10.607], [0.005, 2.456, 9.631], [3.474, 5.631, 6.167], [4.58, 4.071, 3.585], [1.091, 0.126, 0.409], [10.583, 7.929, 4.508], [4.989, 3.673, 8.444], [10.054, 10.618, 4.519], [4.795, 5.113, 10.862], [2.207, 9.247, 8.54], [10.501, 10.014, 7.179], [8.068, 5.112, 10.779], [8.426, 0.978, 6.832], [7.111, 7.57, 1.845], [8.862, 2.653, 0.501], [7.699, 8.373, 10.203], [0.027, 2.273, 6.862], [6.865, 3.19, 5.785], [8.103, 6.208, 3.907], [2.278, 2.925, 2.467], [5.131, 7.775, 9.749], [9.585, 2.952, 4.423], [6.325, 10.462, 0.91], [5.737, 6.55, 5.04], [10.454, 5.069, 2.46], [1.62, 1.837, 4.639], [4.709, 8.423, 6.87], [10.707, 1.576, 2.329], [3.609, 10.029, 0.883], [7.386, 9.782, 4.379], [8.29, 3.564, 8.501], [4.449, 10.638, 8.962], [8.442, 7.751, 6.891], [3.449, 5.955, 8.65], [4.665, 0.616, 5.999], [4.405, 1.231, 2.922]], "Sn": [[0.891, 6.173, 1.206], [0.494, 3.14, 3.459], [9.594, 4.075, 9.943], [5.953, 8.543, 0.588], [3.638, 10.212, 7.188], [3.196, 8.716, 2.387]], "Zn": [[9.196, 1.207, 3.591], [1.388, 8.135, 5.423]]}}, "run_times": ["r²SCAN response to a field in our DFT code, 4 runs (98 to 99 atoms): 27 to 31 s each on one H100."]}